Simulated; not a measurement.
{"formula": "CrFeZn2", "space_group": "P4mm", "property": "plasma frequency and Fermi velocity", "method": {"name": "r²SCAN", "program": "The DFT code and BoltzTraP2 26.3.1", "known_error": "In our tests on 28 metals, its plasma frequencies missed the measured ones by 13% in the median and were mostly too high, most of all in the magnets Fe and FeSn, at 1.7 and 2.6 times the measured."}, "notes": ["BoltzTraP2 interpolated the bands from 192 irreducible k-points. The sums over the Fermi surface are at 300 K, without spin–orbit coupling. The plasma frequency is Drude's, unscreened. All electrons are taken to have one mean free path λ, which isn't calculated. Correlations that make electrons heavier are left out.", "These are the figures of the magnetic order that is given, and can change much with that order.", "The remaining notes are on the crystal's structure and ground state.", "r²SCAN puts the magnetic metals Cr, Fe and Co too low in energy beside many of their compounds, so one that has been made can seem unstable, most of all where that element is among its competing phases.", "r²SCAN can give a metal moments that are too large, or that the real one lacks, and can choose the wrong order."], "caution": "The crystal's structure or ground state is in some doubt; see the notes after the results.", "values": {"plasma_frequency_eV": 3.85, "rms_fermi_velocity_1e5_m_per_s": 4.49, "resistivity_times_mean_free_path_1e-16_ohm_m2": 16.9, "lowest_plasma_frequency_eV": 2.92, "highest_plasma_frequency_eV": 4.24, "resistivity_times_mean_free_path_along_best_axis_1e-16_ohm_m2": 14.3, "resistivity_times_mean_free_path_along_worst_axis_1e-16_ohm_m2": 26.4, "spin_polarisation_of_current_percent": 27}, "structure": {"cell": {"a": 2.574, "c": 8.067}, "sites": [["Cr", "1a", 0, 0, 0], ["Fe", "1b", 0.5, 0.5, 0.2544], ["Zn", "1a", 0, 0, 0.4911], ["Zn", "1b", 0.5, 0.5, 0.7465]], "relaxed_in": "r²SCAN", "starting_structure": "a calculated one from the Alexandria database"}, "ground_state": {"method": "r²SCAN", "program": "dft", "energy_above_hull_meV_per_atom": 152, "magnetic_order": "ferrimagnetic"}, "notes_on_the_results": {"notes": ["The plasma frequency is 4.24 eV in the ab plane and 2.92 along c, with a root mean square of 3.85.", "The resistivity times λ is 14.3 × 10⁻¹⁶ Ω m² in the ab plane and 26.4 along c, with a harmonic mean of 16.9.", "The mean plasma frequency is 3.07 eV for the majority spin and 2.33 eV for the minority spin, which add in squares. In these sums the two spins have 0.13 and 0.24 states per eV and atom, with root-mean-square velocities of 6.04 and 3.37 × 10⁵ m/s. With one relaxation time, the current's spin polarisation is 27%, in favour of the majority spin.", "The remaining notes are on the crystal's structure and ground state.", "The crystal's relaxation moved far from the starting structure.", "In its magnetic order, a distortion shifts atoms by up to 0.01 Å, which is averaged out in the structure that is given."]}, "run_times": {"this_property": ["r²SCAN single point with band energies, 3 runs (8 atoms, 784 k-points, spin-polarised): from 15 s (bands at 75 k-points) to 30 s (bands at 320 k-points) on 16 vCPUs (AMD EPYC), summing to 67 s.", "BoltzTraP2, band interpolation and Boltzmann transport, 2 runs (8 atoms, 12 bands): 14 s (75 irreducible k-points) and 14 s (192 irreducible k-points) on 4 vCPUs (AMD EPYC).", "Together these used 20 vCPU-minutes."]}}